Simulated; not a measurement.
{"material": "amorphous Si₅₅Y₄₀B₅ oxynitride with 43% N", "nominal_atomic_percent": {"B": 2.03, "N": 25.53, "O": 33.84, "Si": 22.35, "Y": 16.25}, "how_its_cells_were_made": "The learned potential PET-MAD-S 1.6 cooled 6 melts of about 100 atoms (starting temperature 4100 to 4500 K) at 110 to 120 K/ps, with its pressure corrected to DFT's, to 45% of their starting temperature, and then to 300 K in a few ps. VASP, in r²SCAN+rVV10 without spin, then relaxed each glass's atoms and volume at 0 K. Springs kept the hot anions from pairing. So fast a quench leaves more disorder than a real glass has, and the composition may really crystallise or unmix.", "cell": "Number 2 of 6. One cell's values scatter about the glass's.", "atoms_in_the_cell": {"B": 2, "N": 24, "O": 33, "Si": 21, "Y": 16}, "structure": {"method": "A learned potential's quench, last relaxed in r²SCAN+rVV10 by our DFT code.", "cubic_cell_side_angstrom": 10.667, "positions_angstrom": {"B": [[4.56, 0.26, 6.53], [2.89, 8.57, 3.75]], "N": [[0.45, 7.56, 6.01], [7.82, 8.03, 2.92], [8.12, 8.92, 9.92], [8.57, 1.86, 8.04], [8.45, 6.63, 8.66], [7.12, 1.79, 5.71], [8.68, 6.36, 0.73], [1.08, 4.7, 4.72], [10.08, 10.25, 3.98], [1.97, 1.72, 9.88], [3.34, 3.05, 3.85], [5.68, 9.97, 6.63], [3.1, 8.28, 5.14], [6.87, 10.2, 4.19], [4.9, 4.46, 2.07], [2.3, 8.57, 0.23], [5.54, 6.75, 7.3], [3.9, 0.88, 7.61], [4.44, 2.11, 1.26], [8.48, 10.46, 1.83], [3.32, 6.48, 9.33], [5.71, 4.94, 4.93], [7.41, 4.47, 7.0], [8.46, 9.94, 6.63]], "O": [[4.77, 9.61, 9.87], [10.58, 3.47, 0.48], [9.8, 5.34, 6.48], [10.59, 8.78, 1.52], [9.52, 6.17, 3.42], [0.62, 7.47, 9.25], [2.18, 3.64, 1.41], [3.86, 4.16, 8.12], [10.6, 10.52, 8.21], [9.41, 4.22, 8.87], [1.63, 4.39, 9.57], [3.8, 9.38, 3.09], [1.44, 10.21, 5.87], [2.31, 8.7, 7.85], [9.33, 3.34, 3.41], [2.29, 2.89, 6.31], [6.21, 7.06, 10.31], [6.74, 2.32, 2.49], [1.9, 7.98, 2.99], [5.95, 2.66, 8.1], [7.54, 6.81, 5.54], [9.5, 0.6, 10.37], [6.98, 0.81, 10.34], [1.68, 5.53, 7.28], [5.04, 6.98, 3.06], [5.95, 9.79, 1.76], [0.56, 0.59, 1.76], [10.28, 1.29, 6.12], [7.2, 5.41, 2.82], [0.93, 6.31, 1.29], [6.59, 3.63, 0.03], [4.35, 0.81, 5.25], [1.09, 1.81, 4.24]], "Si": [[3.59, 3.32, 2.21], [8.76, 5.2, 7.79], [8.16, 10.43, 0.08], [2.26, 7.79, 9.31], [0.45, 0.49, 4.93], [5.57, 5.46, 3.27], [1.92, 3.18, 4.76], [1.31, 7.87, 1.47], [0.71, 5.79, 6.01], [5.85, 3.14, 1.4], [7.03, 0.01, 5.85], [7.31, 2.61, 7.22], [7.26, 9.54, 2.66], [10.16, 10.19, 2.29], [1.86, 8.58, 6.22], [2.65, 5.15, 8.51], [7.87, 7.24, 10.21], [1.47, 3.11, 10.64], [9.38, 0.6, 7.33], [8.3, 6.57, 2.33], [6.38, 5.81, 6.25]], "Y": [[8.58, 2.58, 10.16], [4.83, 0.7, 3.13], [8.36, 1.5, 3.64], [9.14, 8.22, 4.77], [9.72, 8.44, 8.07], [1.81, 1.28, 7.63], [4.5, 2.91, 6.17], [4.58, 8.29, 0.97], [0.92, 10.57, 10.47], [10.44, 5.67, 10.16], [4.82, 1.17, 9.68], [6.05, 8.68, 8.45], [5.51, 5.26, 9.08], [8.32, 4.67, 4.68], [5.29, 8.21, 4.98], [0.3, 4.58, 2.61]]}}, "density": {"method": "The volume that VASP's r²SCAN+rVV10 gave after the learned potential's quench.", "known_error": "It was 4% from the measured density (root mean square) in 45 oxide glasses and dense films.", "g_per_cm3": 3.97}, "thermal_conductivity": {"method": "Calculated by the harmonic theory of Allen and Feldman, in r²SCAN+rVV10 without spin, by our plane-wave PAW DFT code. That relaxed the cell's atoms again at its volume, to 0.003 eV/Å, and found its force constants by perturbation theory, at 500 eV and Γ. They were interpolated to 4×4×4 wavevectors, with the long-ranged forces of the Born charges. A mode's diffusivity sums its couplings to the others by the heat flux, and we gave that sum's delta function a Gaussian's standard deviation of 1.5 meV, which is four spacings of the lower half of the modes. The modes have Bose–Einstein statistics, and the structure is frozen at every temperature. Anharmonicity, the long free paths of sound waves, any electrons' heat and a film's interfaces are left out.", "known_error": "It usually reads low, and it failed its check on films. For about 55 bulk oxide glasses at room temperature, it gave a median 0.8 of the measured value, and 0.65 to 1.1 for eight in ten. About a quarter of those were measured as diffusivities, which we multiplied by our own heat capacities. For 19 oxide and nitride films the median was 0.8 too, but that range was 0.5 to 1.6, and it predicted the changes between one laboratory's films no better than assuming none. In–Zn and In–Ga–Zn oxides read 0.45 to 0.75, and no oxide of Hf or Zr could be checked. Other temperatures are nearly unchecked, and the cold values can be much lower still, as Si₃N₄'s was at 100 K.", "at_300_k_w_per_m_k": 0.834, "along_x_y_and_z_at_300_k_w_per_m_k": [0.709, 0.804, 0.988], "by_temperature_w_per_m_k": {"100 K": 0.399, "150 K": 0.565, "200 K": 0.684, "250 K": 0.77, "300 K": 0.834, "400 K": 0.917, "500 K": 0.967, "600 K": 0.998}}, "dielectric_response": {"method": "Perturbation theory in r²SCAN+rVV10 by our DFT code, on a shifted 2×2×2 mesh, with the ions' part from the harmonic modes at Γ. One soft mode can dominate that part in a cell.", "known_error": "These weren't themselves checked against measurements. In 356 oxide cells both constants were a median 2% above those of a method in VASP, whose static constant erred by about 25% against measured oxides. That one was 1.6 to 1.8 times too high for five of nine films with much La or Zr, and only 0.4 to 0.6 of the four highest measured constants, those of Nb₂O₅, SrTa₂O₆, LaLuO₃ and a bismuth borate.", "electronic_dielectric_constant": 3.83, "static_dielectric_constant": 12.6, "mean_born_charges_e": {"B": 2.15, "N": -2.5, "O": -2.15, "Si": 3.21, "Y": 3.69}}, "run_times": ["r²SCAN+rVV10 relaxation, perturbation theory with a field and Allen–Feldman sums in our DFT code (96 atoms): 455 s on 16 vCPUs (AMD EPYC)."]}